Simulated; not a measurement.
{"material": "amorphous P₀.₇Al₀.₃O₁.₈₉N₀.₂₁ on GaN", "family": "amorphous insulators on GaN and silicon carbide", "design": {"channel": "GaN", "host": "P", "guest": "Al", "share": 0.3, "nitrogen": 0.1}, "what": "one periodic stack of amorphous P₀.₇Al₀.₃O₁.₈₉N₀.₂₁ and GaN(0001), with two interfaces", "formula": "Al12Ga120H18N129O81P27", "method": "Quenched from the melt with the learned potential PET-MAD, and partly relaxed in r²SCAN with the channel's inner planes held. The barriers use this stack's line-up, HSE06 edges for the channel, and dielectric-dependent PBE0 edges for the vibrating glass. The channel is two mirrored halves, whose backs are capped with hydrogen and face each other across a gap.", "check_against_measurements": {"summary": "Barriers for holes were compared with 18 photoemission values from three groups, mostly of simple oxides on GaN. A change of insulator within one group's values was 0.63 eV off, against 1.03 eV for predicting no change, but among the metal oxides alone it was hardly better than predicting no change. Barriers for electrons failed the same check (1.6 eV off, no better than no change), and oxynitrides, the interface's own dipole and the other properties are unchecked.", "properties": {"barrier for holes": {"bar": "missed, with an error in a change of 0.63 eV, where 0.5 was allowed and predicting no change gives 1.03", "least_change_taken_as_resolved": "0.65 eV"}}, "failed": {"barrier for electrons": "an error in a change of 1.63 eV, against a bar of 0.50 and 1.60 for predicting no change"}}, "known_limit": "Against 12 measured cases on GaN and SiC, ten of this method's conduction edges were within about 0.8 eV, as often high as low. MgO's was about 3 eV too low, and that of an oxide of Al and Ti 1.5 eV too high. So a change in the barrier for electrons between insulators was no better than predicting none.", "caveats": ["By our own rule, a cell is partly crystallised if its cations' strongest Bragg peak is over half a perfect crystal's. Glassy ones have 0.15 to 0.4 of it, and some lie between.", "The hybrid's gaps of these glasses can miss those of real films by about 2 eV either way. Silica's is 9.9 eV against a measured 8.9 (Afanas'ev and Stesmans, 2000), and MgO's barriers on GaN are 2.3 eV for holes and 0.1 for electrons, against a measured 1.2 and 2.8 (Supardan and colleagues, 2019)."], "quench_ps": 13.8, "partly_crystallised": false, "strongest_bragg_peak_of_the_cations": 0.218, "barriers_ev": {"electrons": 5.222, "holes": 0.381}, "r2scan_gap_at_one_k_point_ev": 0.118, "largest_force_left_ev_angstrom": 0.032, "structure_from_learned_potential": {"lattice_angstrom": [[9.567, 5.524, 0.0], [-9.567, 5.524, 0.0], [0.0, 0.0, 46.823]], "sites_fractional": [["Ga", 0.0029, 0.5004, 0.5961], ["Ga", 0.1727, 0.8337, 0.599], ["Ga", 0.0021, 0.9915, 0.5973], ["Ga", 0.1624, 0.3291, 0.5966], ["Ga", 0.3384, 0.668, 0.5962], ["Ga", 0.3345, 0.1686, 0.6001], ["Ga", 0.4974, 0.5031, 0.6015], ["Ga", 0.6737, 0.8373, 0.5981], ["Ga", 0.498, 0.0005, 0.5987], ["Ga", 0.6754, 0.3408, 0.5998], ["Ga", 0.8406, 0.6664, 0.5996], ["Ga", 0.834, 0.1634, 0.5969], ["N", 0.1711, 0.6678, 0.585], ["N", 0.3334, 0.0036, 0.5852], ["N", 0.1674, 0.1642, 0.5858], ["N", 0.3312, 0.496, 0.585], ["N", 0.5063, 0.8384, 0.585], ["N", 0.5034, 0.3374, 0.5883], ["N", 0.6693, 0.665, 0.5875], ["N", 0.8406, 0.0002, 0.5839], ["N", 0.6656, 0.1688, 0.5865], ["N", 0.8366, 0.5016, 0.584], ["N", 0.0041, 0.8274, 0.5838], ["N", 0.9983, 0.3319, 0.584], ["Ga", 0.1671, 0.6675, 0.5431], ["Ga", 0.3328, 0.0005, 0.5436], ["Ga", 0.1668, 0.1657, 0.5435], ["Ga", 0.3335, 0.4993, 0.5432], ["Ga", 0.5016, 0.8349, 0.5432], ["Ga", 0.5007, 0.3342, 0.5448], ["Ga", 0.6673, 0.666, 0.5445], ["Ga", 0.8345, 0.9999, 0.5428], ["Ga", 0.6661, 0.1673, 0.5439], ["Ga", 0.8333, 0.5005, 0.543], ["Ga", 0.0003, 0.8319, 0.543], ["Ga", 0.9995, 0.333, 0.5426], ["N", 0.0, 0.5, 0.5301], ["N", 0.1667, 0.8333, 0.5301], ["N", 0.0, 0.0, 0.5301], ["N", 0.1667, 0.3333, 0.5301], ["N", 0.3333, 0.6667, 0.5301], ["N", 0.3333, 0.1667, 0.5301], ["N", 0.5, 0.5, 0.5301], ["N", 0.6667, 0.8333, 0.5301], ["N", 0.5, 0.0, 0.5301], ["N", 0.6667, 0.3333, 0.5301], ["N", 0.8333, 0.6667, 0.5301], ["N", 0.8333, 0.1667, 0.5301], ["Ga", 0.0, 0.5, 0.4883], ["Ga", 0.1667, 0.8333, 0.4883], ["Ga", 0.0, 0.0, 0.4883], ["Ga", 0.1667, 0.3333, 0.4883], ["Ga", 0.3333, 0.6667, 0.4883], ["Ga", 0.3333, 0.1667, 0.4883], ["Ga", 0.5, 0.5, 0.4883], ["Ga", 0.6667, 0.8333, 0.4883], ["Ga", 0.5, 0.0, 0.4883], ["Ga", 0.6667, 0.3333, 0.4883], ["Ga", 0.8333, 0.6667, 0.4883], ["Ga", 0.8333, 0.1667, 0.4883], ["N", 0.1667, 0.6667, 0.4746], ["N", 0.3333, 1.0, 0.4746], ["N", 0.1667, 0.1667, 0.4746], ["N", 0.3333, 0.5, 0.4746], ["N", 0.5, 0.8333, 0.4746], ["N", 0.5, 0.3333, 0.4746], ["N", 0.6667, 0.6667, 0.4746], ["N", 0.8333, 1.0, 0.4746], ["N", 0.6667, 0.1667, 0.4746], ["N", 0.8333, 0.5, 0.4746], ["N", 0.0, 0.8333, 0.4746], ["N", 1.0, 0.3333, 0.4746], ["Ga", 0.1667, 0.6667, 0.4328], ["Ga", 0.3333, 1.0, 0.4328], ["Ga", 0.1667, 0.1667, 0.4328], ["Ga", 0.3333, 0.5, 0.4328], ["Ga", 0.5, 0.8333, 0.4328], ["Ga", 0.5, 0.3333, 0.4328], ["Ga", 0.6667, 0.6667, 0.4328], ["Ga", 0.8333, 1.0, 0.4328], ["Ga", 0.6667, 0.1667, 0.4328], ["Ga", 0.8333, 0.5, 0.4328], ["Ga", 0.0, 0.8333, 0.4328], ["Ga", 1.0, 0.3333, 0.4328], ["N", 0.0, 0.5, 0.4192], ["N", 0.1667, 0.8333, 0.4192], ["N", 0.0, 0.0, 0.4192], ["N", 0.1667, 0.3333, 0.4192], ["N", 0.3333, 0.6667, 0.4192], ["N", 0.3333, 0.1667, 0.4192], ["N", 0.5, 0.5, 0.4192], ["N", 0.6667, 0.8333, 0.4192], ["N", 0.5, 0.0, 0.4192], ["N", 0.6667, 0.3333, 0.4192], ["N", 0.8333, 0.6667, 0.4192], ["N", 0.8333, 0.1667, 0.4192], ["Ga", 0.0, 0.5, 0.3774], ["Ga", 0.1667, 0.8333, 0.3774], ["Ga", 0.0, 0.0, 0.3774], ["Ga", 0.1667, 0.3333, 0.3774], ["Ga", 0.3333, 0.6667, 0.3774], ["Ga", 0.3333, 0.1667, 0.3774], ["Ga", 0.5, 0.5, 0.3774], ["Ga", 0.6667, 0.8333, 0.3774], ["Ga", 0.5, 0.0, 0.3774], ["Ga", 0.6667, 0.3333, 0.3774], ["Ga", 0.8333, 0.6667, 0.3774], ["Ga", 0.8333, 0.1667, 0.3774], ["N", 0.1667, 0.6667, 0.3637], ["N", 0.3333, 1.0, 0.3637], ["N", 0.1667, 0.1667, 0.3637], ["N", 0.3333, 0.5, 0.3637], ["N", 0.5, 0.8333, 0.3637], ["N", 0.5, 0.3333, 0.3637], ["N", 0.6667, 0.6667, 0.3637], ["N", 0.8333, 1.0, 0.3637], ["N", 0.6667, 0.1667, 0.3637], ["N", 0.8333, 0.5, 0.3637], ["N", 0.0, 0.8333, 0.3637], ["N", 1.0, 0.3333, 0.3637], ["H", 0.3333, 1.0, 0.3419], ["H", 0.1667, 0.1667, 0.3419], ["H", 0.3333, 0.5, 0.3419], ["H", 0.5, 0.8333, 0.3419], ["H", 0.6667, 0.6667, 0.3419], ["H", 0.6667, 0.1667, 0.3419], ["H", 0.8333, 0.5, 0.3419], ["H", 0.0, 0.8333, 0.3419], ["H", 1.0, 0.3333, 0.3419], ["Ga", 0.9982, 0.5003, 0.0022], ["Ga", 0.1617, 0.8206, 0.9986], ["Ga", 0.9978, 0.99, 0.9999], ["Ga", 0.1675, 0.3329, 0.0039], ["Ga", 0.329, 0.6629, 0.9995], ["Ga", 0.33, 0.1697, 0.0016], ["Ga", 0.5028, 0.5047, 0.0023], ["Ga", 0.6723, 0.8489, 0.9988], ["Ga", 0.5011, 0.0003, 0.0043], ["Ga", 0.6657, 0.3353, 0.003], ["Ga", 0.8413, 0.6899, 0.9915], ["Ga", 0.8416, 0.1744, 0.0002], ["N", 0.1675, 0.6627, 0.0151], ["N", 0.331, 0.9977, 0.0108], ["N", 0.1606, 0.1605, 0.0148], ["N", 0.3361, 0.5031, 0.0143], ["N", 0.4976, 0.8318, 0.013], ["N", 0.497, 0.3334, 0.0155], ["N", 0.6725, 0.6792, 0.0109], ["N", 0.838, 0.0068, 0.0139], ["N", 0.668, 0.1669, 0.0136], ["N", 0.8323, 0.5061, 0.0124], ["N", 0.0046, 0.8269, 0.0147], ["N", 0.0022, 0.3355, 0.0154], ["Ga", 0.1669, 0.6663, 0.056], ["Ga", 0.3311, 0.9987, 0.0554], ["Ga", 0.1647, 0.1646, 0.0561], ["Ga", 0.3342, 0.5012, 0.056], ["Ga", 0.4999, 0.8315, 0.0556], ["Ga", 0.4994, 0.3334, 0.0565], ["Ga", 0.6705, 0.6699, 0.0541], ["Ga", 0.8345, 0.0009, 0.0553], ["Ga", 0.6681, 0.1675, 0.0562], ["Ga", 0.8342, 0.5033, 0.0545], ["Ga", 0.9996, 0.8309, 0.0553], ["Ga", 0.9998, 0.3336, 0.0565], ["N", 0.0, 0.5, 0.0691], ["N", 0.1667, 0.8333, 0.0691], ["N", 0.0, 0.0, 0.0691], ["N", 0.1667, 0.3333, 0.0691], ["N", 0.3333, 0.6667, 0.0691], ["N", 0.3333, 0.1667, 0.0691], ["N", 0.5, 0.5, 0.0691], ["N", 0.6667, 0.8333, 0.0691], ["N", 0.5, 0.0, 0.0691], ["N", 0.6667, 0.3333, 0.0691], ["N", 0.8333, 0.6667, 0.0691], ["N", 0.8333, 0.1667, 0.0691], ["Ga", 0.0, 0.5, 0.1109], ["Ga", 0.1667, 0.8333, 0.1109], ["Ga", 0.0, 0.0, 0.1109], ["Ga", 0.1667, 0.3333, 0.1109], ["Ga", 0.3333, 0.6667, 0.1109], ["Ga", 0.3333, 0.1667, 0.1109], ["Ga", 0.5, 0.5, 0.1109], ["Ga", 0.6667, 0.8333, 0.1109], ["Ga", 0.5, 0.0, 0.1109], ["Ga", 0.6667, 0.3333, 0.1109], ["Ga", 0.8333, 0.6667, 0.1109], ["Ga", 0.8333, 0.1667, 0.1109], ["N", 0.1667, 0.6667, 0.1246], ["N", 0.3333, 1.0, 0.1246], ["N", 0.1667, 0.1667, 0.1246], ["N", 0.3333, 0.5, 0.1246], ["N", 0.5, 0.8333, 0.1246], ["N", 0.5, 0.3333, 0.1246], ["N", 0.6667, 0.6667, 0.1246], ["N", 0.8333, 1.0, 0.1246], ["N", 0.6667, 0.1667, 0.1246], ["N", 0.8333, 0.5, 0.1246], ["N", 0.0, 0.8333, 0.1246], ["N", 1.0, 0.3333, 0.1246], ["Ga", 0.1667, 0.6667, 0.1664], ["Ga", 0.3333, 1.0, 0.1664], ["Ga", 0.1667, 0.1667, 0.1664], ["Ga", 0.3333, 0.5, 0.1664], ["Ga", 0.5, 0.8333, 0.1664], ["Ga", 0.5, 0.3333, 0.1664], ["Ga", 0.6667, 0.6667, 0.1664], ["Ga", 0.8333, 1.0, 0.1664], ["Ga", 0.6667, 0.1667, 0.1664], ["Ga", 0.8333, 0.5, 0.1664], ["Ga", 0.0, 0.8333, 0.1664], ["Ga", 1.0, 0.3333, 0.1664], ["N", 0.0, 0.5, 0.1801], ["N", 0.1667, 0.8333, 0.1801], ["N", 0.0, 0.0, 0.1801], ["N", 0.1667, 0.3333, 0.1801], ["N", 0.3333, 0.6667, 0.1801], ["N", 0.3333, 0.1667, 0.1801], ["N", 0.5, 0.5, 0.1801], ["N", 0.6667, 0.8333, 0.1801], ["N", 0.5, 0.0, 0.1801], ["N", 0.6667, 0.3333, 0.1801], ["N", 0.8333, 0.6667, 0.1801], ["N", 0.8333, 0.1667, 0.1801], ["Ga", 0.0, 0.5, 0.2219], ["Ga", 0.1667, 0.8333, 0.2219], ["Ga", 0.0, 0.0, 0.2219], ["Ga", 0.1667, 0.3333, 0.2219], ["Ga", 0.3333, 0.6667, 0.2219], ["Ga", 0.3333, 0.1667, 0.2219], ["Ga", 0.5, 0.5, 0.2219], ["Ga", 0.6667, 0.8333, 0.2219], ["Ga", 0.5, 0.0, 0.2219], ["Ga", 0.6667, 0.3333, 0.2219], ["Ga", 0.8333, 0.6667, 0.2219], ["Ga", 0.8333, 0.1667, 0.2219], ["N", 0.1667, 0.6667, 0.2355], ["N", 0.3333, 1.0, 0.2355], ["N", 0.1667, 0.1667, 0.2355], ["N", 0.3333, 0.5, 0.2355], ["N", 0.5, 0.8333, 0.2355], ["N", 0.5, 0.3333, 0.2355], ["N", 0.6667, 0.6667, 0.2355], ["N", 0.8333, 1.0, 0.2355], ["N", 0.6667, 0.1667, 0.2355], ["N", 0.8333, 0.5, 0.2355], ["N", 0.0, 0.8333, 0.2355], ["N", 1.0, 0.3333, 0.2355], ["H", 0.3333, 1.0, 0.2573], ["H", 0.1667, 0.1667, 0.2573], ["H", 0.3333, 0.5, 0.2573], ["H", 0.5, 0.8333, 0.2573], ["H", 0.6667, 0.6667, 0.2573], ["H", 0.6667, 0.1667, 0.2573], ["H", 0.8333, 0.5, 0.2573], ["H", 0.0, 0.8333, 0.2573], ["H", 1.0, 0.3333, 0.2573], ["O", 0.2162, 0.1824, 0.8719], ["O", 0.2603, 0.8863, 0.8766], ["O", 0.9731, 0.1424, 0.8743], ["P", 0.8736, 0.5073, 0.6509], ["P", 0.2321, 0.716, 0.9418], ["Al", 0.2769, 0.9543, 0.91], ["P", 0.1191, 0.237, 0.8632], ["O", 0.0716, 0.115, 0.9376], ["O", 0.7684, 0.7102, 0.7422], ["O", 0.6429, 0.9829, 0.6707], ["P", 0.0607, 0.3447, 0.7514], ["Al", 0.3659, 0.2635, 0.893], ["O", 0.0657, 0.9846, 0.8205], ["Al", 0.5691, 0.2216, 0.9247], ["O", 0.4587, 0.5192, 0.64], ["O", 0.4284, 0.288, 0.6882], ["O", 0.7652, 0.488, 0.8789], ["P", 0.3121, 0.1693, 0.6718], ["Al", 0.7241, 0.0064, 0.7915], ["N", 0.2478, 0.4916, 0.6719], ["O", 0.7432, 0.9034, 0.7635], ["O", 0.5396, 0.2216, 0.7931], ["N", 0.0253, 0.458, 0.7377], ["N", 0.8429, 0.2017, 0.9589], ["O", 0.9215, 0.3912, 0.8746], ["P", 0.2783, 0.3048, 0.7718], ["O", 0.9985, 0.4639, 0.9636], ["O", 0.0496, 0.5882, 0.8033], ["O", 0.1202, 0.9252, 0.925], ["O", 0.5759, 0.8499, 0.8051], ["O", 0.0114, 0.9345, 0.6347], ["O", 0.1625, 0.6236, 0.9154], ["P", 0.7667, 0.0015, 0.654], ["O", 0.5468, 0.9713, 0.7227], ["Al", 0.8333, 0.9924, 0.8889], ["Al", 0.4867, 0.3055, 0.7243], ["O", 0.2999, 0.3199, 0.921], ["O", 0.8289, 0.3892, 0.9239], ["O", 0.6792, 0.6411, 0.864], ["O", 0.9829, 0.3145, 0.6794], ["N", 0.3103, 0.6697, 0.8095], ["O", 0.2321, 0.4079, 0.7607], ["P", 0.6404, 0.4892, 0.8613], ["P", 0.173, 0.656, 0.8235], ["O", 0.4384, 0.8787, 0.8449], ["Al", 0.9099, 0.375, 0.7076], ["N", 0.9331, 0.8835, 0.9657], ["O", 0.9005, 0.0662, 0.8024], ["O", 0.3115, 0.6615, 0.9601], ["P", 0.6233, 0.4598, 0.9509], ["O", 0.4456, 0.9928, 0.6369], ["Al", 0.1077, 0.4915, 0.8859], ["O", 0.1444, 0.1671, 0.7811], ["O", 0.73, 0.4004, 0.6383], ["O", 0.0319, 0.3527, 0.9189], ["O", 0.1709, 0.1375, 0.6836], ["O", 0.7535, 0.0515, 0.9142], ["N", 0.7076, 0.8844, 0.8642], ["O", 0.9998, 0.3324, 0.7814], ["O", 0.8898, 0.027, 0.6725], ["P", 0.3315, 0.9172, 0.6594], ["P", 0.733, 0.5606, 0.7509], ["O", 0.5088, 0.4836, 0.9631], ["O", 0.4955, 0.3866, 0.8714], ["P", 0.9997, 0.9438, 0.9355], ["N", 0.9007, 0.6651, 0.6401], ["O", 0.8096, 0.1306, 0.635], ["O", 0.3365, 0.8646, 0.9314], ["P", 0.5978, 0.7341, 0.8717], ["O", 0.9912, 0.4874, 0.6362], ["P", 0.7945, 0.3695, 0.8898], ["P", 0.11, 0.3719, 0.6616], ["P", 0.026, 0.8215, 0.6512], ["Al", 0.9523, 0.4748, 0.7746], ["O", 0.3635, 0.6828, 0.6347], ["O", 0.3608, 0.8346, 0.6806], ["O", 0.6393, 0.5198, 0.7769], ["O", 0.1299, 0.7374, 0.9617], ["O", 0.3254, 0.194, 0.6397], ["O", 0.5865, 0.3995, 0.9208], ["P", 0.9359, 0.3503, 0.9415], ["P", 0.2188, 0.2402, 0.9468], ["O", 0.5185, 0.1726, 0.7325], ["O", 0.587, 0.0904, 0.9432], ["O", 0.1125, 0.2347, 0.8297], ["O", 0.3787, 0.0728, 0.8387], ["O", 0.6579, 0.2337, 0.8903], ["N", 0.6771, 0.1201, 0.7651], ["P", 0.6246, 0.1214, 0.7331], ["O", 0.38, 0.3619, 0.7967], ["O", 0.6172, 0.3225, 0.964], ["O", 0.5218, 0.6752, 0.8987], ["O", 0.7873, 0.367, 0.7911], ["O", 0.9274, 0.9449, 0.7268], ["O", 0.8706, 0.5663, 0.7548], ["O", 0.2963, 0.1764, 0.9626], ["O", 0.0273, 0.2249, 0.732], ["P", 0.7759, 0.8546, 0.7366], ["O", 0.6743, 0.8293, 0.7128], ["O", 0.6964, 0.1289, 0.8154], ["O", 0.8833, 0.4916, 0.6828], ["O", 0.3266, 0.0359, 0.6781], ["O", 0.7214, 0.8674, 0.636], ["O", 0.8964, 0.9059, 0.9112], ["O", 0.1434, 0.5992, 0.8542], ["Al", 0.0026, 0.0009, 0.6939], ["O", 0.6671, 0.9362, 0.9634], ["P", 0.7099, 0.0614, 0.9439], ["P", 0.3216, 0.9265, 0.8464], ["Al", 0.5402, 0.8555, 0.696], ["O", 0.1775, 0.3884, 0.872], ["O", 0.2013, 0.8146, 0.8266], ["P", 0.4528, 0.7694, 0.8245], ["O", 0.3468, 0.274, 0.7467], ["O", 0.4887, 0.6874, 0.6798], ["O", 0.7467, 0.223, 0.7134], ["O", 0.0168, 0.849, 0.6826], ["O", 0.6442, 0.4645, 0.7262], ["O", 0.1023, 0.2899, 0.6353], ["O", 0.3978, 0.1364, 0.9098], ["O", 0.1864, 0.3342, 0.9649], ["Al", 0.5488, 0.3806, 0.8007], ["P", 0.0453, 0.0961, 0.8095], ["N", 0.1793, 0.8382, 0.6416], ["P", 0.6749, 0.2129, 0.7923], ["P", 0.395, 0.5965, 0.6564], ["O", 0.7673, 0.5846, 0.9565], ["O", 0.6529, 0.4529, 0.831], ["O", 0.4842, 0.6759, 0.8455]]}, "structure_after_r2scan": {"lattice_angstrom": [[9.567, 5.524, 0.0], [-9.567, 5.524, 0.0], [0.0, 0.0, 46.823]], "sites_fractional": [["Ga", 0.0009, 0.4997, 0.5968], ["Ga", 0.17, 0.8323, 0.5996], ["Ga", 0.0005, 0.9908, 0.5976], ["Ga", 0.162, 0.3289, 0.5972], ["Ga", 0.3347, 0.6636, 0.5973], ["Ga", 0.3324, 0.1672, 0.6006], ["Ga", 0.4966, 0.5012, 0.6012], ["Ga", 0.6733, 0.8365, 0.5987], ["Ga", 0.4953, 0.9992, 0.5993], ["Ga", 0.6734, 0.3397, 0.6001], ["Ga", 0.8388, 0.6654, 0.6001], ["Ga", 0.8334, 0.1628, 0.5973], ["N", 0.1697, 0.6671, 0.5852], ["N", 0.331, 0.0022, 0.5852], ["N", 0.1659, 0.1635, 0.5859], ["N", 0.3306, 0.4944, 0.5847], ["N", 0.5032, 0.8352, 0.5862], ["N", 0.5015, 0.3352, 0.588], ["N", 0.6683, 0.6645, 0.5873], ["N", 0.8393, 0.9995, 0.5838], ["N", 0.6641, 0.1671, 0.5867], ["N", 0.835, 0.501, 0.584], ["N", 0.0027, 0.8266, 0.584], ["N", 0.9977, 0.3316, 0.5844], ["Ga", 0.1669, 0.6674, 0.5435], ["Ga", 0.3323, 0.0003, 0.5438], ["Ga", 0.1667, 0.1658, 0.5439], ["Ga", 0.3333, 0.499, 0.5433], ["Ga", 0.501, 0.8343, 0.5439], ["Ga", 0.5003, 0.3338, 0.5449], ["Ga", 0.6673, 0.666, 0.5446], ["Ga", 0.8345, 0.9999, 0.543], ["Ga", 0.6658, 0.1671, 0.5443], ["Ga", 0.8333, 0.5006, 0.5432], ["Ga", 0.0002, 0.8317, 0.5432], ["Ga", 0.9996, 0.3332, 0.543], ["N", 0.0, 0.5, 0.5301], ["N", 0.1667, 0.8333, 0.5301], ["N", 0.0, 0.0, 0.5301], ["N", 0.1667, 0.3333, 0.5301], ["N", 0.3333, 0.6667, 0.5301], ["N", 0.3333, 0.1667, 0.5301], ["N", 0.5, 0.5, 0.5301], ["N", 0.6667, 0.8333, 0.5301], ["N", 0.5, 0.0, 0.5301], ["N", 0.6667, 0.3333, 0.5301], ["N", 0.8333, 0.6667, 0.5301], ["N", 0.8333, 0.1667, 0.5301], ["Ga", 0.0, 0.5, 0.4883], ["Ga", 0.1667, 0.8333, 0.4883], ["Ga", 0.0, 0.0, 0.4883], ["Ga", 0.1667, 0.3333, 0.4883], ["Ga", 0.3333, 0.6667, 0.4883], ["Ga", 0.3333, 0.1667, 0.4883], ["Ga", 0.5, 0.5, 0.4883], ["Ga", 0.6667, 0.8333, 0.4883], ["Ga", 0.5, 0.0, 0.4883], ["Ga", 0.6667, 0.3333, 0.4883], ["Ga", 0.8333, 0.6667, 0.4883], ["Ga", 0.8333, 0.1667, 0.4883], ["N", 0.1667, 0.6667, 0.4746], ["N", 0.3333, 1.0, 0.4746], ["N", 0.1667, 0.1667, 0.4746], ["N", 0.3333, 0.5, 0.4746], ["N", 0.5, 0.8333, 0.4746], ["N", 0.5, 0.3333, 0.4746], ["N", 0.6667, 0.6667, 0.4746], ["N", 0.8333, 1.0, 0.4746], ["N", 0.6667, 0.1667, 0.4746], ["N", 0.8333, 0.5, 0.4746], ["N", 0.0, 0.8333, 0.4746], ["N", 1.0, 0.3333, 0.4746], ["Ga", 0.1667, 0.6667, 0.4328], ["Ga", 0.3333, 1.0, 0.4328], ["Ga", 0.1667, 0.1667, 0.4328], ["Ga", 0.3333, 0.5, 0.4328], ["Ga", 0.5, 0.8333, 0.4328], ["Ga", 0.5, 0.3333, 0.4328], ["Ga", 0.6667, 0.6667, 0.4328], ["Ga", 0.8333, 1.0, 0.4328], ["Ga", 0.6667, 0.1667, 0.4328], ["Ga", 0.8333, 0.5, 0.4328], ["Ga", 0.0, 0.8333, 0.4328], ["Ga", 1.0, 0.3333, 0.4328], ["N", 0.0, 0.5, 0.4192], ["N", 0.1667, 0.8333, 0.4192], ["N", 0.0, 0.0, 0.4192], ["N", 0.1667, 0.3333, 0.4192], ["N", 0.3333, 0.6667, 0.4192], ["N", 0.3333, 0.1667, 0.4192], ["N", 0.5, 0.5, 0.4192], ["N", 0.6667, 0.8333, 0.4192], ["N", 0.5, 0.0, 0.4192], ["N", 0.6667, 0.3333, 0.4192], ["N", 0.8333, 0.6667, 0.4192], ["N", 0.8333, 0.1667, 0.4192], ["Ga", 0.0, 0.5, 0.3774], ["Ga", 0.1667, 0.8333, 0.3774], ["Ga", 0.0, 0.0, 0.3774], ["Ga", 0.1667, 0.3333, 0.3774], ["Ga", 0.3333, 0.6667, 0.3774], ["Ga", 0.3333, 0.1667, 0.3774], ["Ga", 0.5, 0.5, 0.3774], ["Ga", 0.6667, 0.8333, 0.3774], ["Ga", 0.5, 0.0, 0.3774], ["Ga", 0.6667, 0.3333, 0.3774], ["Ga", 0.8333, 0.6667, 0.3774], ["Ga", 0.8333, 0.1667, 0.3774], ["N", 0.1667, 0.6667, 0.3637], ["N", 0.3333, 1.0, 0.3637], ["N", 0.1667, 0.1667, 0.3637], ["N", 0.3333, 0.5, 0.3637], ["N", 0.5, 0.8333, 0.3637], ["N", 0.5, 0.3333, 0.3637], ["N", 0.6667, 0.6667, 0.3637], ["N", 0.8333, 1.0, 0.3637], ["N", 0.6667, 0.1667, 0.3637], ["N", 0.8333, 0.5, 0.3637], ["N", 0.0, 0.8333, 0.3637], ["N", 1.0, 0.3333, 0.3637], ["H", 0.3333, 1.0, 0.3419], ["H", 0.1667, 0.1667, 0.3419], ["H", 0.3333, 0.5, 0.3419], ["H", 0.5, 0.8333, 0.3419], ["H", 0.6667, 0.6667, 0.3419], ["H", 0.6667, 0.1667, 0.3419], ["H", 0.8333, 0.5, 0.3419], ["H", 0.0, 0.8333, 0.3419], ["H", 1.0, 0.3333, 0.3419], ["Ga", 0.9964, 0.5017, 0.0018], ["Ga", 0.1636, 0.8233, 0.9984], ["Ga", 0.9954, 0.9901, 0.9994], ["Ga", 0.1668, 0.3328, 0.0032], ["Ga", 0.3279, 0.6641, 0.9993], ["Ga", 0.3311, 0.1694, 0.0004], ["Ga", 0.5009, 0.5038, 0.0021], ["Ga", 0.6681, 0.8475, 0.0006], ["Ga", 0.5098, 0.9995, 0.0008], ["Ga", 0.6658, 0.3386, 0.0049], ["Ga", 0.839, 0.6926, 0.9903], ["Ga", 0.8374, 0.1778, 0.9994], ["N", 0.1663, 0.6632, 0.0148], ["N", 0.3365, 0.9988, 0.0099], ["N", 0.1604, 0.1603, 0.0143], ["N", 0.3343, 0.5033, 0.014], ["N", 0.4945, 0.8284, 0.0144], ["N", 0.493, 0.3334, 0.0162], ["N", 0.6715, 0.6788, 0.0111], ["N", 0.8359, 0.0091, 0.0133], ["N", 0.6676, 0.1692, 0.0145], ["N", 0.8337, 0.5092, 0.0132], ["N", 0.0046, 0.8287, 0.0141], ["N", 0.0017, 0.3362, 0.0147], ["Ga", 0.1668, 0.6664, 0.0557], ["Ga", 0.333, 0.9991, 0.0543], ["Ga", 0.165, 0.1646, 0.0556], ["Ga", 0.3339, 0.5014, 0.0556], ["Ga", 0.4989, 0.8317, 0.0558], ["Ga", 0.4983, 0.333, 0.0567], ["Ga", 0.6702, 0.6693, 0.0541], ["Ga", 0.8345, 0.0019, 0.0551], ["Ga", 0.6672, 0.1668, 0.056], ["Ga", 0.8349, 0.504, 0.0546], ["Ga", 0.9997, 0.8308, 0.0548], ["Ga", 0.9996, 0.3336, 0.0559], ["N", 0.0, 0.5, 0.0691], ["N", 0.1667, 0.8333, 0.0691], ["N", 0.0, 0.0, 0.0691], ["N", 0.1667, 0.3333, 0.0691], ["N", 0.3333, 0.6667, 0.0691], ["N", 0.3333, 0.1667, 0.0691], ["N", 0.5, 0.5, 0.0691], ["N", 0.6667, 0.8333, 0.0691], ["N", 0.5, 0.0, 0.0691], ["N", 0.6667, 0.3333, 0.0691], ["N", 0.8333, 0.6667, 0.0691], ["N", 0.8333, 0.1667, 0.0691], ["Ga", 0.0, 0.5, 0.1109], ["Ga", 0.1667, 0.8333, 0.1109], ["Ga", 0.0, 0.0, 0.1109], ["Ga", 0.1667, 0.3333, 0.1109], ["Ga", 0.3333, 0.6667, 0.1109], ["Ga", 0.3333, 0.1667, 0.1109], ["Ga", 0.5, 0.5, 0.1109], ["Ga", 0.6667, 0.8333, 0.1109], ["Ga", 0.5, 0.0, 0.1109], ["Ga", 0.6667, 0.3333, 0.1109], ["Ga", 0.8333, 0.6667, 0.1109], ["Ga", 0.8333, 0.1667, 0.1109], ["N", 0.1667, 0.6667, 0.1246], ["N", 0.3333, 1.0, 0.1246], ["N", 0.1667, 0.1667, 0.1246], ["N", 0.3333, 0.5, 0.1246], ["N", 0.5, 0.8333, 0.1246], ["N", 0.5, 0.3333, 0.1246], ["N", 0.6667, 0.6667, 0.1246], ["N", 0.8333, 1.0, 0.1246], ["N", 0.6667, 0.1667, 0.1246], ["N", 0.8333, 0.5, 0.1246], ["N", 0.0, 0.8333, 0.1246], ["N", 1.0, 0.3333, 0.1246], ["Ga", 0.1667, 0.6667, 0.1664], ["Ga", 0.3333, 1.0, 0.1664], ["Ga", 0.1667, 0.1667, 0.1664], ["Ga", 0.3333, 0.5, 0.1664], ["Ga", 0.5, 0.8333, 0.1664], ["Ga", 0.5, 0.3333, 0.1664], ["Ga", 0.6667, 0.6667, 0.1664], ["Ga", 0.8333, 1.0, 0.1664], ["Ga", 0.6667, 0.1667, 0.1664], ["Ga", 0.8333, 0.5, 0.1664], ["Ga", 0.0, 0.8333, 0.1664], ["Ga", 1.0, 0.3333, 0.1664], ["N", 0.0, 0.5, 0.1801], ["N", 0.1667, 0.8333, 0.1801], ["N", 0.0, 0.0, 0.1801], ["N", 0.1667, 0.3333, 0.1801], ["N", 0.3333, 0.6667, 0.1801], ["N", 0.3333, 0.1667, 0.1801], ["N", 0.5, 0.5, 0.1801], ["N", 0.6667, 0.8333, 0.1801], ["N", 0.5, 0.0, 0.1801], ["N", 0.6667, 0.3333, 0.1801], ["N", 0.8333, 0.6667, 0.1801], ["N", 0.8333, 0.1667, 0.1801], ["Ga", 0.0, 0.5, 0.2219], ["Ga", 0.1667, 0.8333, 0.2219], ["Ga", 0.0, 0.0, 0.2219], ["Ga", 0.1667, 0.3333, 0.2219], ["Ga", 0.3333, 0.6667, 0.2219], ["Ga", 0.3333, 0.1667, 0.2219], ["Ga", 0.5, 0.5, 0.2219], ["Ga", 0.6667, 0.8333, 0.2219], ["Ga", 0.5, 0.0, 0.2219], ["Ga", 0.6667, 0.3333, 0.2219], ["Ga", 0.8333, 0.6667, 0.2219], ["Ga", 0.8333, 0.1667, 0.2219], ["N", 0.1667, 0.6667, 0.2355], ["N", 0.3333, 1.0, 0.2355], ["N", 0.1667, 0.1667, 0.2355], ["N", 0.3333, 0.5, 0.2355], ["N", 0.5, 0.8333, 0.2355], ["N", 0.5, 0.3333, 0.2355], ["N", 0.6667, 0.6667, 0.2355], ["N", 0.8333, 1.0, 0.2355], ["N", 0.6667, 0.1667, 0.2355], ["N", 0.8333, 0.5, 0.2355], ["N", 0.0, 0.8333, 0.2355], ["N", 1.0, 0.3333, 0.2355], ["H", 0.3333, 1.0, 0.2573], ["H", 0.1667, 0.1667, 0.2573], ["H", 0.3333, 0.5, 0.2573], ["H", 0.5, 0.8333, 0.2573], ["H", 0.6667, 0.6667, 0.2573], ["H", 0.6667, 0.1667, 0.2573], ["H", 0.8333, 0.5, 0.2573], ["H", 0.0, 0.8333, 0.2573], ["H", 1.0, 0.3333, 0.2573], ["O", 0.1797, 0.1718, 0.8704], ["O", 0.2353, 0.8773, 0.8745], ["O", 0.9423, 0.1439, 0.8745], ["P", 0.8655, 0.5063, 0.651], ["P", 0.2333, 0.7247, 0.941], ["Al", 0.2584, 0.9495, 0.9075], ["P", 0.0869, 0.2323, 0.8621], ["O", 0.0612, 0.1147, 0.9389], ["O", 0.7468, 0.6965, 0.74], ["O", 0.6383, 0.9821, 0.6693], ["P", 0.0527, 0.3385, 0.7507], ["Al", 0.3345, 0.2544, 0.8886], ["O", 0.0452, 0.9827, 0.8225], ["Al", 0.5485, 0.2185, 0.9151], ["O", 0.4623, 0.516, 0.6396], ["O", 0.4213, 0.2841, 0.6885], ["O", 0.7509, 0.5034, 0.8799], ["P", 0.3052, 0.1655, 0.6722], ["Al", 0.7097, 0.9993, 0.7898], ["N", 0.2601, 0.467, 0.6764], ["O", 0.7177, 0.8858, 0.7621], ["O", 0.5289, 0.2144, 0.7921], ["N", 0.0196, 0.4532, 0.7366], ["N", 0.8282, 0.214, 0.9582], ["O", 0.9217, 0.4209, 0.8735], ["P", 0.2699, 0.2989, 0.7721], ["O", 0.9947, 0.4722, 0.9629], ["O", 0.0353, 0.5826, 0.8026], ["O", 0.11, 0.9257, 0.9254], ["O", 0.5672, 0.8489, 0.8058], ["O", 0.0062, 0.9345, 0.6348], ["O", 0.1615, 0.6285, 0.9153], ["P", 0.7668, 0.0016, 0.6544], ["O", 0.5415, 0.9648, 0.7212], ["Al", 0.8119, 0.9867, 0.8896], ["Al", 0.4767, 0.2962, 0.7248], ["O", 0.2868, 0.3129, 0.9192], ["O", 0.8247, 0.4035, 0.9226], ["O", 0.6511, 0.6371, 0.8591], ["O", 0.9856, 0.3155, 0.6797], ["N", 0.2998, 0.6799, 0.8067], ["O", 0.2235, 0.4015, 0.7607], ["P", 0.6224, 0.4888, 0.8605], ["P", 0.162, 0.6595, 0.8215], ["O", 0.422, 0.8893, 0.8422], ["Al", 0.9015, 0.3705, 0.7071], ["N", 0.9207, 0.8831, 0.9656], ["O", 0.8869, 0.0571, 0.7981], ["O", 0.3175, 0.6771, 0.9597], ["P", 0.6206, 0.454, 0.952], ["O", 0.4379, 0.9912, 0.6369], ["Al", 0.1052, 0.5032, 0.8844], ["O", 0.1374, 0.1616, 0.782], ["O", 0.7212, 0.4005, 0.6382], ["O", 0.0214, 0.3574, 0.918], ["O", 0.1635, 0.1348, 0.6838], ["O", 0.7339, 0.0291, 0.9185], ["N", 0.681, 0.8807, 0.866], ["O", 0.9905, 0.327, 0.7804], ["O", 0.8865, 0.0271, 0.6738], ["P", 0.3242, 0.9144, 0.6594], ["P", 0.7254, 0.5545, 0.7509], ["O", 0.5049, 0.4802, 0.9633], ["O", 0.4813, 0.3868, 0.8727], ["P", 0.989, 0.9449, 0.9352], ["N", 0.8927, 0.665, 0.6407], ["O", 0.8156, 0.1319, 0.6354], ["O", 0.3317, 0.8727, 0.9293], ["P", 0.5721, 0.7285, 0.8715], ["O", 0.982, 0.4882, 0.6361], ["P", 0.7929, 0.3911, 0.8887], ["P", 0.1181, 0.3608, 0.6646], ["P", 0.0188, 0.8214, 0.6517], ["Al", 0.9442, 0.4703, 0.7733], ["O", 0.3257, 0.6427, 0.6358], ["O", 0.3549, 0.8294, 0.6795], ["O", 0.6356, 0.5176, 0.7775], ["O", 0.1322, 0.7453, 0.9614], ["O", 0.3187, 0.1899, 0.64], ["O", 0.5784, 0.3904, 0.9222], ["P", 0.9275, 0.3609, 0.9403], ["P", 0.2133, 0.2396, 0.946], ["O", 0.5059, 0.1607, 0.7309], ["O", 0.5765, 0.1118, 0.9378], ["O", 0.0797, 0.2296, 0.8286], ["O", 0.3508, 0.0753, 0.8389], ["O", 0.6626, 0.2494, 0.8856], ["N", 0.6651, 0.1122, 0.7639], ["P", 0.6152, 0.1142, 0.7318], ["O", 0.3727, 0.3584, 0.7969], ["O", 0.6235, 0.3312, 0.9673], ["O", 0.4996, 0.6573, 0.8981], ["O", 0.7755, 0.3623, 0.7883], ["O", 0.9189, 0.936, 0.7286], ["O", 0.8668, 0.5688, 0.7543], ["O", 0.2925, 0.1766, 0.9616], ["O", 0.0214, 0.2177, 0.7317], ["P", 0.7631, 0.8453, 0.7359], ["O", 0.6741, 0.8298, 0.7102], ["O", 0.6904, 0.1278, 0.8142], ["O", 0.8733, 0.4865, 0.6826], ["O", 0.3183, 0.0311, 0.6785], ["O", 0.7245, 0.8682, 0.6362], ["O", 0.8892, 0.9089, 0.9105], ["O", 0.1454, 0.6092, 0.8526], ["Al", 0.9962, 0.9995, 0.696], ["O", 0.6282, 0.9694, 0.9693], ["P", 0.6912, 0.0771, 0.9441], ["P", 0.2986, 0.9274, 0.8446], ["Al", 0.5363, 0.8524, 0.6946], ["O", 0.1563, 0.385, 0.8706], ["O", 0.182, 0.8158, 0.8241], ["P", 0.4378, 0.7752, 0.8236], ["O", 0.3376, 0.2658, 0.7471], ["O", 0.4887, 0.6892, 0.6772], ["O", 0.739, 0.2181, 0.7126], ["O", 0.0109, 0.8496, 0.6829], ["O", 0.6363, 0.4502, 0.7273], ["O", 0.1071, 0.2938, 0.636], ["O", 0.3758, 0.1314, 0.9038], ["O", 0.186, 0.3371, 0.9643], ["Al", 0.5412, 0.3744, 0.8002], ["P", 0.0276, 0.0908, 0.8088], ["N", 0.1717, 0.8363, 0.6419], ["P", 0.6657, 0.2077, 0.7908], ["P", 0.3893, 0.5812, 0.657], ["O", 0.7623, 0.5869, 0.9558], ["O", 0.6368, 0.4358, 0.8319], ["O", 0.4547, 0.6788, 0.8463]]}, "definitions": "The barrier for holes is the channel's valence edge less the insulator's, and that for electrons is the insulator's conduction edge less the channel's. By our own rule, the glass's valence edge passes over one filled level for every 20 anions, which in oxides usually puts it 0.2 to 0.7 eV under the highest, and with nitrogen can put it further. Its conduction edge passes over up to as many empty levels that are spread over fewer than ten atoms.", "run_times": ["r²SCAN and HSE06 on the channel's crystal (4 atoms): 11 s on 16 vCPUs (Intel Xeon).", "melt, quench and vibrations of the glass with PET-MAD, 6 runs (115 atoms): 2,395 to 2,851 s each on 4 vCPUs (AMD EPYC).", "r²SCAN relaxation of the glass in the DFT code, 5 runs (115 atoms): 349 to 838 s each on 16 vCPUs (Intel Xeon).", "levels of the glass in the DFT code, once with HSE06 and twice with dielectric-dependent PBE0, 5 runs (115 atoms): 348 to 466 s each on 16 vCPUs (Intel Xeon).", "r²SCAN relaxation of the glass in the DFT code, with no result: 1,314 s on 16 vCPUs (Intel Xeon).", "melt and quench of the insulator on the channel with PET-MAD, 10 runs (297 atoms): 1,341 to 1,916 s each on 16 vCPUs (AMD EPYC).", "r²SCAN relaxation of the stack in the DFT code, 10 runs (387 atoms): 606 to 2,445 s each on 16 vCPUs (Intel Xeon)."]}